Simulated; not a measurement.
{"formula": "BaPdZn3", "space_group": "Pm-3m", "property": "orbital make-up of the electronic states", "method": {"name": "r²SCAN, with Löwdin's projections of the states", "program": "our DFT code", "known_error": "In our tests on 61 crystals, our DFT code and VASP agreed within 0.05 eV on a centre and 1 point on a share nine times in ten, but another choice of orbitals often changes a share by 10 to 60% of itself, and typically moves a centre by 0.1 eV, or by 0.3 for an early metal's d and 0.7 for a metal's p."}, "notes": ["Our DFT code projects the states on free atoms' orbitals, made orthogonal by Löwdin's method, and our own script averages over energy, so counts and shares are approximate.", "A shell's centre is the mean energy of the middle 80% of its filled states, over all its element's atoms, and its marks are the means around their 10% and 90% points. Its count includes its share of the bonds, so a formally empty shell has one too.", "In our tests against measurement (in arXiv:1505.05245 and arXiv:2007.11150), r²SCAN put the d states of Zn and Cd 1.6 to 3.2 eV too high.", "Energies are from the Fermi level, and states are counted down to −12 eV, or −17 for Ba 5p and Zn 3d. A shell may have gaps between its marks, so its centre is a mean and needn't be a level. Weight in a distant band can pull a mark far out, and the centre too.", "Densities of states are of both spins, and are converged to about 5%, except beside narrow peaks and in dips. Those at the Fermi level are averaged over about 0.1 eV, so beside a steep edge they take in its tail.", "The rest of the states lies in shells that aren't named, such as most elements' outer s, or in no orbital, as between the atoms. Most metals' empty p shells aren't projected on, so their neighbours' counts and shares take in part of that weight.", "The empty d shell of Ba is projected on for the shares, and not for the counts.", "The d shell of Ba is wide enough to take in part of the neighbours' states, so its weight at the Fermi level can be too high.", "These states are calculated without spin–orbit coupling, which would split Ba 5p."], "values": {"filled_shells": {"Ba 5p": {"electrons_per_atom": 6.0, "centre_eV": -14.31, "lower_mark_eV": -14.4, "upper_mark_eV": -14.2}, "Pd 4d": {"electrons_per_atom": 9.6, "centre_eV": -3.67, "lower_mark_eV": -5.2, "upper_mark_eV": -2.9}, "Zn 3d": {"electrons_per_atom": 10.0, "centre_eV": -7.37, "lower_mark_eV": -7.6, "upper_mark_eV": -7.2}}, "states_at_the_fermi_level_per_eV_per_atom": 0.37, "mean_states_per_eV_per_atom_in_ranges_from_the_fermi_level": {"−1.5 to 0 eV": 0.32, "−0.3 to 0 eV": 0.3, "0 to 0.3 eV": 0.66, "0 to 1.5 eV": 0.48}, "shares_at_the_fermi_level_percent": {"Ba 5d": 56, "Pd 4d": 7, "Zn 3d": 1, "the rest": 36}, "states_at_the_fermi_level_per_eV_per_atom_of_its_element": {"Ba 5d": 1.03, "Pd 4d": 0.12, "Zn 3d": 0.004}}, "structure": {"cell": {"a": 4.891}, "sites": [["Ba", "1a", 0, 0, 0], ["Pd", "1b", 0.5, 0.5, 0.5], ["Zn", "3c", 0, 0.5, 0.5]], "relaxed_in": "r²SCAN", "starting_structure": "a calculated one from the Alexandria database"}, "ground_state": {"method": "r²SCAN", "program": "our DFT code", "energy_above_hull_meV_per_atom": 74, "magnetic_order": "none"}, "notes_on_the_results": {"notes": ["Within 1.5 eV of the Fermi level the density of states, per eV and atom and averaged over about 0.1 eV, is highest (0.80) at +0.20 eV. It stays above half of that from +0.03 to +0.53 eV. Within 1.5 eV of the Fermi level it is lowest (0.22) at the lower end of that range."]}, "run_times": {"this_property": ["Our DFT code, r²SCAN single point with density of states, 2 runs (5 atoms, 7×7×7 k-mesh, 14×14×14 k-mesh for the density of states): 13 to 14 s each on 4 vCPUs (Intel Xeon).", "Of these, the runs added for the analysis of the shells (methods run: r²SCAN) used 52 vCPU-seconds.", "Of these, the runs added for the analysis of the Fermi level (methods run: r²SCAN) used 56 vCPU-seconds.", "A calculation may also rest on runs that weren't added for it."]}}